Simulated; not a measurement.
{"formula": "(NO2)OsF6", "space_group": "Cmmm", "property": "Mössbauer parameters", "of": {"nucleus": "189Os"}, "method": {"name": "r²SCAN+rVV10", "program": "dft", "known_error": "These runs use the DFT code's usual PAW data, as the ground state did."}, "notes": ["The parameters are for atoms at rest. Velocities are for the γ ray of 36.2 keV. The coupling is eQVzz, for the ground level's tabulated quadrupole moment Q of +860 mb (Stone, IAEA, INDC(NDS)-0833, 2021).", "The hyperfine field rests on the calculated magnetic order, leaves out its orbital and dipolar parts, which can be as large, and isn't given as a value. It has hardly been tested at this nucleus, and may be several times off.", "The isomer shift is against a source of ¹⁸⁹Ir, from the density at the nucleus by a straight line that is fitted to the measured shifts of 5 sites. So few sites, none of them in an alloy, make the known error itself unsure, and three of them are complex ions, which we calculated in salts of our own choice. We haven't compared this nucleus's calculated couplings with measured ones.", "Spin–orbit coupling is left out, which can move the gradients at and beside Os. In our tests it moved some heavy elements' by next to nothing, and Bi's in Bi₂Se₃ by over half.", "The gradients are those of the magnetic state, whose order, uneven filling of the orbitals or slight distortion can give a site a gradient or an asymmetry that the structure's symmetry forbids.", "The gradient at Os depends on how its open d shell is filled, which spin–orbit coupling, left out here, can change. In our tests on four salts of Fe with nearly degenerate d orbitals, the splittings were mostly 1.6 to 3 times too large.", "The remaining notes are on the crystal's structure and ground state.", "Without a U, the gap in r²SCAN+rVV10 of a compound with moments on an open d shell can be several times too narrow.", "With spin–orbit coupling a gap in r²SCAN+rVV10 is usually too narrow, so it needn't be nearer the real one than the gap without.", "The magnetic orders were compared without spin–orbit coupling, which is strong on Os, and can change which is lowest.", "r²SCAN+rVV10 can choose the wrong magnetic order, or give one to a crystal that really has none."], "values": {"sites": {"Os": {"isomer_shift_mm_per_s": 0.22, "quadrupole_coupling_mm_per_s": -4.02, "Vzz_1e21_V_per_m2": -5.64, "asymmetry": 0.69, "Vzz_axis": "along b (towards a neighbouring F)", "contact_hyperfine_field_T": null}}}, "structure": {"cell": {"a": 6.82, "b": 6.712, "c": 5.515}, "sites": [["Os", "2a", 0, 0, 0], ["N", "2c", 0.5, 0, 0.5], ["O", "4j", 0, 0.3339, 0.5], ["F", "4i", 0, 0.2803, 0], ["F", "8o", 0.192, 0, 0.247]], "relaxed_in": "r²SCAN+rVV10", "starting_structure": "a calculated one, made by putting other elements into a structure from the Materials Project or the Crystallography Open Database and relaxing it with the learned potential PET-OMat"}, "ground_state": {"method": "r²SCAN+rVV10", "program": "dft", "energy_above_hull_meV_per_atom": 0, "magnetic_order": "antiferromagnetic"}, "notes_on_the_results": {"notes": ["At Os the calculation gives a contact hyperfine field of size 134.5 T.", "By Löwdin's projections in the DFT code, Os's d orbitals hold 5.35 electrons, and dxy + dx²−y² − (dxz + dyz)/2 − dz² is −0.02, with z along the axis of Vzz. These counts move charge from anions to cations, so they compare only between sites with like neighbours, and to about 0.03 electron. A positive imbalance makes Vzz more positive, but uneven p orbitals, which aren't counted, often outweigh it."]}, "run_times": {"this_property": ["r²SCAN+rVV10 single point with electric field gradients (20 atoms, 144 k-points, spin-polarised): 33 s on 4 vCPUs (Intel Xeon).", "r²SCAN+rVV10 single point (20 atoms, 144 k-points, spin-polarised): 18 s on 16 vCPUs (Intel Xeon).", "Together these used 7.0 vCPU-minutes."]}}